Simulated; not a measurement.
{"material": "amorphous SiO₂/largely crystalline HfO₂ with an oxide layer of 75% Nb and 25% Be", "family": "dipole layers between amorphous silica and largely crystalline hafnia", "design": {"dopant": "Nb", "codopant": "Be", "share": 25}, "added_cations_1e14_per_cm2": {"Be": 1.81, "Nb": 5.44}, "method": "Learned potentials made this structure. NEP89 quenched the two films, and PET-MAD relaxed them, and then, with every mass set to 25 u, melted the middle of the stack at 5000 K, held it at 3200 K for 4.5 ps, cooled it to 1400 K in 9 ps and then to 100 K, and relaxed it. r²SCAN at 500 eV (PAW, Γ point, dipole correction) then relaxed it for up to 12 steps, towards 0.12 eV/Å. Atoms tagged 0 stayed where the potentials put them, and those tagged 2 moved as one body. The undoped stacks' and crystalline oxides' values were calculated beforehand in the DFT code, with the same PAW files. A threshold shift is the vacuum step of a blank, which is the same stack with a layer of HfO₂, less this stack's.", "check_against_measurements": "This method missed its check: for six elements, differences between mean shifts were 0.32 V off, where 0.25 was allowed and predicting no change gives 0.44. That supports a large change's direction, and not its size. The other quantities are unchecked. No measured shift was compared for Be. No measured shift was compared for Nb.", "limits": "There is no silicon channel, gate metal or fixed charge, and the layer was put at the interface by hand. The potentials have no explicit long-range electrostatics. PET-MAD's energies favour large dipoles more than r²SCAN's do, so it probably exaggerates differences between layers. The slab's free faces can set its gap. The melt's height is fixed by an assumed volume for each oxide, which the added thickness mostly repeats.", "note": "This is one small glass. Its step scatters from glass to glass by 0.6 to 1.2 V, depending on the layer, so only the mean of many is a prediction. A state's shares are as the DFT code divides it among the atoms, and another division would give other shares.", "zero_of_the_shifts": "The blank only adds HfO₂ to HfO₂, which should shift nothing, yet its vacuum step lies 0.26 ± 0.05 V from that of the stack with no layer, for an unknown cause. So the zero of these shifts is unsure by about that much, and those from the blank were mostly more negative than the measured ones. This layer's mean shift is negative from the blank and positive from the stack with no layer, so the calculation doesn't show which way it moves a threshold.", "threshold_shift_of_all_cells_V": {"mean": -0.161, "standard_error": 0.064, "cells": 128, "mean_from_the_stack_with_no_layer": 0.104}, "r2SCAN": {"vacuum_step_hafnia_less_silica_eV": -1.543, "slab_gap_eV": 3.551, "highest_filled_state_shares": {"O": 0.95, "Si": 0.01, "Hf": 0.02, "Nb": 0.01, "Be": 0.02}, "lowest_empty_state_shares": {"O": 0.29, "Si": 0.0, "Hf": 0.01, "Nb": 0.69, "Be": 0.0}, "threshold_shift_V": -0.311, "largest_force_left_eV_per_angstrom": 0.113, "dopants": {"Be": {"effective_coordination_number": 2.76, "oxygen_bond_angstrom": 1.514, "share_of_its_oxygens_on_Si": 0.5, "share_of_its_oxygens_on_Hf": 0.33}, "Nb": {"effective_coordination_number": 4.52, "oxygen_bond_angstrom": 1.912, "share_of_its_oxygens_on_Si": 0.09, "share_of_its_oxygens_on_Hf": 0.61}}, "Si_O_Si_bridges": 45, "oxygens_on_one_Si": 6, "O_O_bonds": 0}, "structure_from_the_learned_potentials": {"cell_angstrom": [10.5, 10.5, 29.0], "elements": "O O O O O O O O O O Si O O Si O Si O Si Si Si O O Si O Si Si O O O O O O O O O Si Si Si Si O O O O Si Si Si Si O O O O O O Si O Si Si Si O Si Si O O O Si O O O O O O O Hf O O Hf O O O Hf Hf O Hf O Hf Hf Hf Hf O Hf O O Hf O O O Hf Hf Hf O O O O O O O O O O O O Hf Hf O Hf Hf O O O Hf O O Hf O O O O O Hf O O O O O O Hf O O Hf O O O O Hf O O O O Nb Be Nb O O O O Nb Be O O Nb Nb O O Nb O O O O O", "tags": "0000001010011001100101110011100000010111111100110101001010111010101111111112112222111122112121221122222111122212112212111111212121221221221122221111111111111111111111111", "positions_angstrom": [[5.554, 1.892, 6.101], [6.562, 4.452, 5.593], [10.26, 9.547, 7.538], [0.335, 1.472, 8.657], [4.855, 10.169, 7.466], [3.696, 0.195, 5.125], [9.184, 4.198, 11.992], [0.95, 10.071, 5.212], [1.659, 8.565, 11.985], [6.982, 8.707, 7.566], [5.445, 3.518, 6.395], [3.14, 8.918, 14.248], [4.458, 0.486, 11.414], [2.313, 3.588, 6.029], [0.058, 5.784, 7.804], [4.871, 6.816, 9.862], [10.294, 6.768, 12.258], [0.138, 5.9, 6.19], [1.889, 1.726, 8.261], [1.252, 7.06, 11.596], [4.656, 7.613, 8.371], [1.143, 7.041, 9.957], [1.977, 9.793, 14.963], [7.649, 3.715, 9.818], [2.177, 0.62, 5.585], [10.296, 10.442, 8.867], [6.638, 3.971, 12.311], [1.905, 0.846, 11.814], [8.141, 1.81, 11.549], [8.821, 9.131, 5.508], [3.919, 3.954, 5.937], [5.776, 3.847, 7.985], [0.394, 7.495, 5.84], [2.238, 0.575, 7.193], [6.264, 9.827, 5.325], [5.522, 9.735, 11.072], [7.304, 8.705, 5.953], [3.178, 1.533, 11.056], [0.376, 5.733, 9.364], [7.698, 6.348, 12.123], [8.821, 0.042, 9.629], [6.219, 5.911, 9.736], [2.186, 5.781, 12.028], [2.68, 4.71, 10.867], [7.601, 5.665, 6.035], [6.919, 4.729, 8.789], [8.372, 0.251, 11.181], [1.362, 6.525, 17.063], [7.612, 5.646, 7.658], [3.744, 5.663, 10.061], [9.173, 5.46, 5.589], [9.746, 10.246, 12.064], [2.057, 3.175, 7.576], [10.387, 9.056, 5.996], [0.758, 9.851, 10.031], [5.102, 0.3, 5.981], [6.498, 5.519, 12.878], [5.566, 8.991, 8.331], [1.344, 4.501, 9.9], [0.958, 10.016, 11.666], [7.882, 3.39, 11.413], [7.103, 7.134, 5.498], [5.014, 6.083, 12.834], [1.957, 2.213, 5.162], [9.147, 5.804, 11.665], [1.336, 4.87, 5.679], [5.963, 9.904, 9.559], [9.398, 5.796, 10.047], [3.208, 3.199, 11.353], [0.801, 10.056, 13.85], [2.94, 1.512, 9.461], [7.027, 9.989, 11.731], [4.704, 2.804, 18.619], [1.27, 9.566, 19.796], [8.272, 6.88, 20.195], [1.288, 7.196, 22.343], [3.047, 9.017, 18.212], [8.351, 4.358, 19.915], [8.288, 5.831, 23.819], [10.038, 4.531, 23.448], [4.79, 1.947, 22.346], [4.79, 5.828, 23.815], [10.105, 5.508, 19.794], [8.206, 1.625, 20.055], [1.33, 2.808, 18.764], [8.25, 8.004, 18.419], [6.536, 9.78, 23.445], [6.541, 4.535, 23.446], [6.044, 0.069, 15.358], [6.533, 0.089, 19.754], [6.537, 8.308, 22.053], [8.573, 9.809, 14.476], [1.287, 1.946, 22.347], [1.324, 6.893, 19.915], [1.287, 8.636, 23.868], [8.286, 0.578, 23.822], [4.439, 7.477, 14.304], [10.018, 0.143, 19.745], [10.036, 9.782, 23.446], [3.039, 3.057, 22.061], [10.038, 3.058, 22.06], [8.285, 8.637, 23.865], [4.792, 3.388, 23.872], [8.036, 7.821, 16.356], [5.161, 7.891, 16.146], [4.826, 6.894, 20.161], [4.476, 2.261, 16.554], [4.785, 0.578, 23.818], [10.038, 8.307, 22.056], [3.038, 8.309, 22.056], [2.867, 1.378, 18.208], [8.288, 7.196, 22.34], [3.074, 5.509, 19.794], [9.702, 6.54, 18.063], [4.787, 7.196, 22.341], [3.039, 4.531, 23.448], [1.352, 1.57, 20.308], [1.289, 5.827, 23.816], [4.797, 4.336, 20.014], [6.577, 5.354, 19.779], [10.018, 9.134, 18.192], [10.276, 4.033, 18.313], [4.9, 7.987, 18.284], [3.537, 6.429, 18.031], [8.289, 3.388, 23.872], [8.296, 9.559, 19.93], [10.035, 5.779, 21.86], [2.982, 3.971, 18.258], [8.288, 1.945, 22.347], [4.672, 1.609, 20.249], [1.287, 3.385, 23.875], [3.03, 0.53, 21.861], [9.953, 6.054, 14.899], [3.038, 5.78, 21.861], [10.034, 0.529, 21.862], [3.052, 0.049, 19.784], [4.788, 8.636, 23.869], [6.535, 0.53, 21.861], [8.551, 2.886, 18.4], [4.797, 9.526, 19.9], [1.285, 0.577, 23.82], [6.54, 5.78, 21.858], [6.541, 3.058, 22.058], [3.036, 9.783, 23.446], [4.942, 8.135, 10.972], [1.311, 8.982, 16.266], [1.352, 4.331, 20.168], [8.478, 4.509, 16.734], [2.876, 5.318, 16.488], [9.808, 10.031, 13.69], [6.331, 1.636, 16.247], [4.789, 4.88, 16.425], [8.084, 1.685, 16.831], [3.042, 6.11, 14.884], [6.575, 6.446, 18.092], [6.646, 4.935, 16.188], [3.251, 1.322, 16.634], [5.982, 1.183, 18.169], [6.254, 8.275, 13.743], [10.253, 5.38, 16.433], [7.124, 8.938, 15.198], [10.229, 1.548, 18.336], [6.578, 9.15, 18.172], [1.247, 8.296, 18.016], [1.338, 4.182, 16.164], [6.575, 3.273, 15.297], [6.522, 3.715, 18.177], [2.547, 0.655, 15.548], [6.858, 5.701, 14.514]]}, "structure_after_r2SCAN": {"cell_angstrom": [10.5, 10.5, 29.0], "elements": "O O O O O O O O O O Si O O Si O Si O Si Si Si O O Si O Si Si O O O O O O O O O Si Si Si Si O O O O Si Si Si Si O O O O O O Si O Si Si Si O Si Si O O O Si O O O O O O O Hf O O Hf O O O Hf Hf O Hf O Hf Hf Hf Hf O Hf O O Hf O O O Hf Hf Hf O O O O O O O O O O O O Hf Hf O Hf Hf O O O Hf O O Hf O O O O O Hf O O O O O O Hf O O Hf O O O O Hf O O O O Nb Be Nb O O O O Nb Be O O Nb Nb O O Nb O O O O O", "tags": "0000001010011001100101110011100000010111111100110101001010111010101111111112112222111122112121221122222111122212112212111111212121221221221122221111111111111111111111111", "positions_angstrom": [[5.554, 1.892, 6.101], [6.562, 4.452, 5.593], [10.26, 9.547, 7.538], [0.335, 1.472, 8.657], [4.855, 10.169, 7.466], [3.696, 0.195, 5.125], [9.227, 4.086, 11.942], [0.95, 10.071, 5.212], [1.632, 8.529, 11.984], [6.982, 8.707, 7.566], [5.445, 3.518, 6.395], [3.133, 8.574, 14.259], [4.441, 0.434, 11.428], [2.313, 3.588, 6.029], [0.058, 5.784, 7.804], [4.87, 6.794, 9.855], [10.299, 6.673, 12.291], [0.138, 5.9, 6.19], [1.889, 1.726, 8.261], [1.245, 7.01, 11.616], [4.656, 7.613, 8.371], [1.128, 7.01, 9.982], [1.993, 9.446, 15.021], [7.675, 3.677, 9.77], [2.177, 0.62, 5.585], [10.296, 10.442, 8.867], [6.667, 3.787, 12.246], [1.885, 0.782, 11.84], [8.192, 1.711, 11.508], [8.821, 9.131, 5.508], [3.919, 3.954, 5.937], [5.776, 3.847, 7.985], [0.394, 7.495, 5.84], [2.238, 0.575, 7.193], [6.264, 9.827, 5.325], [5.511, 9.684, 11.088], [7.304, 8.705, 5.953], [3.159, 1.49, 11.077], [0.378, 5.706, 9.364], [7.707, 6.182, 12.147], [8.84, -0.045, 9.651], [6.223, 5.894, 9.744], [2.214, 5.757, 12.043], [2.691, 4.681, 10.876], [7.601, 5.665, 6.035], [6.919, 4.729, 8.789], [8.39, 0.145, 11.202], [1.533, 6.008, 17.077], [7.612, 5.646, 7.658], [3.746, 5.636, 10.055], [9.173, 5.46, 5.589], [9.781, 10.135, 12.095], [2.057, 3.175, 7.576], [10.387, 9.056, 5.996], [0.792, 9.822, 9.982], [5.102, 0.3, 5.981], [6.534, 5.297, 12.878], [5.566, 8.991, 8.331], [1.35, 4.48, 9.91], [0.959, 9.958, 11.596], [7.93, 3.286, 11.345], [7.103, 7.134, 5.498], [5.041, 5.836, 12.839], [1.957, 2.213, 5.162], [9.168, 5.702, 11.669], [1.336, 4.87, 5.679], [5.951, 9.885, 9.578], [9.404, 5.756, 10.053], [3.193, 3.159, 11.368], [0.778, 9.816, 14.031], [2.909, 1.482, 9.483], [7.029, 9.904, 11.753], [4.862, 2.26, 18.666], [1.376, 8.989, 19.774], [8.415, 6.298, 20.198], [1.441, 6.569, 22.359], [3.155, 8.448, 18.234], [8.511, 3.794, 19.91], [8.44, 5.204, 23.834], [10.191, 3.904, 23.463], [4.943, 1.32, 22.362], [4.943, 5.201, 23.831], [10.262, 4.953, 19.803], [8.356, 1.054, 20.054], [1.486, 2.254, 18.8], [8.377, 7.459, 18.43], [6.689, 9.153, 23.461], [6.693, 3.908, 23.462], [6.115, -0.365, 15.42], [6.67, -0.455, 19.75], [6.689, 7.681, 22.069], [8.6, 9.391, 14.475], [1.44, 1.319, 22.363], [1.481, 6.297, 19.987], [1.439, 8.009, 23.884], [8.438, -0.049, 23.838], [4.468, 7.166, 14.333], [10.125, -0.407, 19.753], [10.188, 9.155, 23.462], [3.192, 2.43, 22.077], [10.191, 2.431, 22.075], [8.438, 8.01, 23.881], [4.944, 2.761, 23.888], [8.15, 7.309, 16.355], [5.237, 7.471, 16.182], [4.988, 6.31, 20.179], [4.622, 1.819, 16.586], [4.937, -0.049, 23.833], [10.191, 7.68, 22.072], [3.19, 7.682, 22.071], [3.063, 0.84, 18.254], [8.44, 6.569, 22.356], [3.221, 4.947, 19.806], [9.906, 6.059, 18.09], [4.94, 6.569, 22.357], [3.192, 3.904, 23.464], [1.506, 0.969, 20.318], [1.441, 5.2, 23.832], [4.948, 3.762, 20.049], [6.721, 4.794, 19.778], [10.102, 8.639, 18.178], [10.46, 3.511, 18.289], [5.025, 7.459, 18.302], [3.711, 5.875, 18.056], [8.441, 2.762, 23.888], [8.418, 8.985, 19.963], [10.188, 5.152, 21.876], [3.121, 3.436, 18.274], [8.441, 1.318, 22.363], [4.842, 1.012, 20.267], [1.44, 2.758, 23.891], [3.183, -0.097, 21.877], [10.082, 5.541, 14.916], [3.191, 5.154, 21.877], [10.186, -0.098, 21.878], [3.182, -0.533, 19.797], [4.94, 8.009, 23.885], [6.688, -0.097, 21.877], [8.715, 2.367, 18.388], [4.938, 8.955, 19.894], [1.438, -0.05, 23.836], [6.692, 5.153, 21.874], [6.693, 2.431, 22.074], [3.189, 9.156, 23.462], [4.945, 8.084, 10.995], [1.406, 8.523, 16.299], [1.494, 3.734, 20.204], [8.63, 4.041, 16.777], [3.057, 4.809, 16.48], [9.833, 9.759, 13.724], [6.475, 1.212, 16.251], [4.969, 4.419, 16.415], [8.24, 1.198, 16.803], [3.178, 5.723, 14.938], [6.721, 5.927, 18.097], [6.818, 4.519, 16.172], [3.417, 0.867, 16.69], [6.165, 0.687, 18.172], [6.321, 7.909, 13.805], [10.435, 4.865, 16.436], [7.208, 8.499, 15.27], [10.37, 1.025, 18.366], [6.722, 8.633, 18.165], [1.33, 7.783, 18.004], [1.524, 3.7, 16.11], [6.754, 2.848, 15.301], [6.662, 3.205, 18.175], [2.616, 0.262, 15.646], [6.95, 5.311, 14.499]]}, "run_times": ["melt and quench of 2 cells with the learned potential PET-MAD, 64 runs (169 atoms): 3,645 to 6,798 s each on 4 vCPUs (AMD EPYC).", "r²SCAN relaxation, 128 runs (169 atoms): 113 to 1,267 s each on 16 vCPUs (AMD EPYC, Intel Xeon).", "HSE06 single point, 4 runs (169 atoms): 490 to 841 s each on 16 vCPUs (AMD EPYC, Intel Xeon)."]}